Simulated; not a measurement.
{"formula": "Mn3FeB4", "space_group": "Pm", "property": "surface energy and work function", "of": {"face": "(1 0 0)", "terminations": ["half a plane of MnB, with FeB at 0.97 Å beneath it as cut", "half a plane of MnB, with MnB at 1.08 Å and MnB at 2.04 Å beneath it as cut"]}, "method": {"name": "r²SCAN on a slab", "program": "dft", "known_error": "In our r²SCAN tests on four faces of Fe and Ni, work functions were 0.25 to 1.0 eV too low, and Fe's mean surface energy matched measurement; other magnets' are untested."}, "notes": ["The slab was started in the crystal's magnetic order, and no other was tried at the face.", "The surface stress is rough: in our test on one face of a metal, it went from 0.8 to 1.9 N/m with the mesh and the thickness.", "The moments are sizes, for each element's outermost atoms, however deep those lie. Each is within a sphere whose radius is about 0.4 of its atom's shortest bond, so a change in that bond at the face changes the value by that alone.", "The cut leaves half of one plane on each side, and a face that ends in a whole plane can have very different values.", "The slab's two sides differ, so its energy and stress are their means, and any pair of numbers is in the order of the terminations.", "The slab is bare and stoichiometric. A learned potential (PET-OMat) chose its cut and starting positions, from which r²SCAN relaxed it, with its middle held. A reconstruction may have been missed, and no other thickness was tried.", "The remaining notes are on the crystal's structure and ground state.", "r²SCAN puts the magnetic metals Cr, Fe and Co too low in energy beside many of their compounds, so one that has been made can seem unstable, most of all where that element is among its competing phases.", "r²SCAN can give a metal moments that are too large, or that the real one lacks, and can choose the wrong order."], "values": {"mean_surface_energy_J_per_m2": 2.95, "work_function_eV": [4.64, 4.54], "mean_tensile_surface_stress_averaged_over_directions_N_per_m": 1.9, "outer_atoms_move_out_from_slab_middle_A": [{"Mn": 0.1, "B": -0.06}, {"Mn": 0.01, "B": -0.12}], "moment_within_spheres_of_topmost_atoms_μB": [{"Mn": 3.42, "Fe": 1.99}, {"Mn": 2.81, "Fe": 2.15}], "their_moment_within_spheres_in_the_crystal_μB": [{"Mn": 2.26, "Fe": 2.01}, {"Mn": 2.26, "Fe": 2.01}]}, "structure": {"cell": {"a": 4.091, "b": 2.943, "c": 5.496, "beta": 90.03}, "sites": [["Mn", "1a", 0, 0, 0], ["Mn", "1a", 0.2561, 0, 0.4961], ["Mn", "1b", 0.4995, 0.5, 0.848], ["Fe", "1b", 0.7565, 0.5, 0.3484], ["B", "1a", 0.4948, 0, 0.1378], ["B", "1a", 0.7616, 0, 0.6402], ["B", "1b", 0.2639, 0.5, 0.2076], ["B", "1b", 0.9944, 0.5, 0.7077]], "relaxed_in": "r²SCAN", "starting_structure": "a calculated one from the Open Quantum Materials Database", "slab": {"atoms": 48, "thickness_A": 12.3, "surface_cell": {"a": 2.94, "b": 10.99, "gamma": 90.0}}}, "ground_state": {"method": "r²SCAN", "program": "dft", "energy_above_hull_meV_per_atom": 3, "magnetic_order": "ferromagnetic"}, "notes_on_the_results": {"notes": ["The cut breaks 34.0 Mn–B (2.15 to 2.20 Å), 18.6 Mn–Fe (2.61 to 2.65 Å), 18.6 Mn–Mn (2.65 to 2.96 Å), 9.3 Fe–B (2.20 to 2.22 Å) and 6.2 B–B (1.79 Å) bonds per nm², for the two new faces together.", "Another cut of this face gives 2.86 J/m², as the mean of its two sides."]}, "run_times": {"this_property": ["The learned potential PET-OMat, first guess at the structure, which DFT may not use (8 atoms): 9 s on 4 vCPUs (AMD EPYC).", "The learned potential PET-OMat, screening and relaxations of candidate slabs, 3 runs (at most 96 atoms): from 48 s (1 face) to 4.5 min (15 faces) on 16 vCPUs (AMD EPYC), summing to 6.2 min.", "r²SCAN relaxation in a fixed cell, 5 runs (spin-polarised, cell with vacuum): from 38 s (16 atoms, 117 k-points, 5 steps) to 6.6 min (48 atoms, 52 k-points, 6 steps) on 16 vCPUs (Intel Xeon), summing to 14 min.", "r²SCAN single point, 9 runs (spin-polarised): from 57 s (8 atoms, 3,040 k-points) to 6.9 min (48 atoms, 98 k-points, cell with vacuum) on 16 vCPUs (Intel Xeon), summing to 23 min.", "Together these used 12 vCPU-hours.", "These runs were for 5 cuts of its faces together."]}}